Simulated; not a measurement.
{"subject": "InGaZnO₄ with Tl on 11.1% of the Ga sites (1.4×10²¹ cm⁻³)", "series": ["Dopants on 11.1% of the Ga sites of InGaZnO₄ (1.4×10²¹ cm⁻³)", "Tl on Ga in InGaZnO₄"], "host": {"name": "InGaZnO₄", "space_group": "R3m", "conventional_vectors_ang": {"a": [-1.655, 2.867, 0.0], "b": [3.311, 0.0, 0.0], "c": [0.0, 0.0, -25.765]}, "about": "Its lattice was relaxed beforehand in our DFT code, with r²SCAN. It's a crystal with its Ga and Zn in separate layers. Real IGZO has those mixed, and in transistors is mostly amorphous.", "conduction_edge_at": "Γ", "valence_edge_at": "0.33 of the way from Γ to Z"}, "cell": {"about": "One neutral dopant in a periodic cell with the undoped lattice, so the dopants form an ordered array, all of them substitutional, with no pairs, clusters or compensating defects. It doesn't show whether so much can be dissolved, or how much of it would be active in a real sample. In particular, one neutral dopant can't form a negative DX centre by taking another's electron.", "formula": "Zn9In9Ga8O36Tl", "nearest_dopants_apart_ang": 9.9, "vectors_ang": [[-4.966, 8.601, 0.0], [9.932, 0.0, 0.0], [4.966, -0.956, -8.588]]}, "structure": {"method": "r²SCAN in VASP 6.6.1 (our patched build), on a k-mesh of 3×3×3, through Γ, with our own optimiser. PBEsol first relaxed 6 starts with no symmetry in a cell of 63 atoms: the dopant on its site, with its neighbours moved out or in, with a bond broken in either of two ways, and shaken. r²SCAN then relaxed the lowest few there, each with the symmetry that it nearly had, and the best once more with no symmetry and a bond stretched. A form with less symmetry is taken only if it's lower by about 0.03 eV. In r²SCAN, a dopant whose valence differs from the replaced atom's began with a moment, and unless one is given lost it, or was lower without it. A hybrid's own relaxation, which wasn't run, might trap a carrier that this leaves free.", "site": "Ga site, beside 5 O", "point_group": "m", "dopant's_move_ang": 0.04, "bonds_ang": ["O 2.125", "O 2.142", "O 2.143", "O 2.143", "O 2.155"], "the_replaced_atom's_bonds_ang": ["O 1.911", "O 1.911", "O 1.911", "O 1.954", "O 1.971"], "atoms_near_the_dopant_ang": ["Tl 0.000 0.000 0.000", "O 0.000 0.002 2.125", "O 0.000 -2.142 -0.011", "O -1.856 1.071 -0.018", "O 1.856 1.071 -0.018", "O 0.000 0.000 -2.155", "Zn -1.715 0.995 -2.510", "Zn 1.715 0.995 -2.510", "Zn 0.000 -1.983 -2.520", "Ga 3.362 -0.009 0.045", "Ga -3.362 -0.009 0.045", "Ga -1.672 2.916 0.040", "Ga 1.672 2.916 0.040", "Ga 1.689 -2.907 0.038", "Ga -1.689 -2.907 0.038", "In 0.000 -1.935 3.102", "In -1.672 0.966 3.108", "In 1.673 0.966 3.108", "O 0.000 3.827 0.023", "O 3.315 -1.913 0.026", "O -3.315 -1.913 0.026", "O 3.329 -0.023 -1.950", "O -3.329 -0.023 -1.950", "O 1.682 -2.878 -1.946", "O -1.682 -2.878 -1.946", "O -1.649 2.900 -1.950", "O -1.640 2.871 2.000", "O 1.649 2.900 -1.950", "O 1.640 2.871 2.000", "O 1.667 -2.860 2.000", "O -1.667 -2.860 2.000", "O 3.316 -0.008 2.008", "O -3.316 -0.008 2.008"], "notes": ["This cell's shape keeps only a mirror of the crystal's symmetry."]}, "lattice_strain": {"method": "r²SCAN in VASP 6.6.1 (our patched build): the doped cell's stress, less the undoped cell's and corrected for the plane waves' cutoff and the forces left on its atoms, over the host's stiffness. This is the strain that would free the cell, to first order, averaged over the dopant's orientations. It includes the free carriers' own effect. The bands below are at the undoped lattice, and the gap's further change is the undoped host's under this strain, in r²SCAN.", "known_error": "Against measured lattices, for 17 dopants in Si, Ge, diamond, GaAs, GaSb and two oxides, the median error in the strain over the dopants' density was 0.25 Å³, or 9%, with every sign right, which passed our check. In those oxides, Nb's in SrTiO₃ was 1% too large, and Sn's in In₂O₃ 37% too small. It has no layered host.", "mean_linear_strain_percent": 0.571, "by_axis_percent": {"across c": 0.711, "along c": 0.291}, "linear_strain_over_the_dopants'_density_ang3": 4.19, "gap's_further_change_eV": -0.059}, "bands": {"method": "Each method is a self-consistent run in VASP 6.6.1 (our patched build) on the structure above, with a Gaussian smearing of 0.08 eV and no spin–orbit coupling. Our own script unfolds its orbitals by projecting them on the host's Bloch states. A doped cell's band edge is where most of the weight of the host's edge state has gone, so the dopant's own states may lie in the gap beyond it. Where the dopant splits degenerate states, an edge or valley is the mean of those that fold onto one k-point of the cell. Changes are from the same cell with no dopant, and an edge's own shift is against the mean potential at the cores of the host's atoms beyond the dopant's neighbours. A share on an atom is that of the weight within all the atoms' spheres. Carriers count as free where over half of their orbital (or 35%, if that gives a whole number of them) lies on the host's few states nearest the edge, or nearly all on its nearest dozen, and the edge itself holds some. Two filled orbitals that share one such state evenly count as one. The plane waves reach 430 eV, with the PAW files Ga_d_GW, In_d_GW, O_GW, Tl_d_GW and Zn_GW. The array folds host states near the conduction edge onto each other, and the dopant's self-consistent potential mixes them. The scattering potential is the root-mean-square matrix element between those that first become nearly level, about 1.51 eV from the edge and 0.73 Å⁻¹ apart, times the cell's volume. Where a second band is nearly level at the same wavevector, the mean includes the element with it too, which may be zero by symmetry. In the Born approximation the rate of scattering between them goes as its square. It isn't a mobility, and says nothing of scattering between other states. It's left out where the dopant mixes them strongly with further levels.", "known_error": "For 11 isovalent dopants in tetrahedral hosts and In₂O₃, HSE06's change of gap, with the lattice free, always had the measured sign, and a median error of 0.02 eV, or 18% (15 to 34% in the meta-GGAs). It missed our check on the differences between one host's dopants. In our tests on F in ZnO and Al in Si, a cutoff of 620 eV with finer grids moved the meta-GGAs' change of gap, Fermi level and mass by at most 1%. For Al in 54 atoms of Si, a finer k-mesh moved HSE06's by 3%, 1% and under 1%. The array's shape matters. For 147 dopants in two shapes of cell, scaled to one concentration, r²SCAN's change of gap differed by a median of 0.012 eV (28% of it), and for one in ten by over 0.04 eV, or more than its own size. ", "HSE06, a screened hybrid": {"k_mesh": "2×2×2, shifted off Γ", "spin": "It was run without spin.", "outcome": "It gives no free carriers.", "undoped_gap_eV": 2.995, "gap_change_eV": -0.199, "conduction_edge": {"shift_eV": -0.172, "weight_kept_percent": 97, "on_the_dopant_percent": 8.7}, "valence_edge": {"shift_eV": 0.027, "weight_kept_percent": 95, "on_the_dopant_percent": 0.2}, "gap_between_the_cell's_filled_and_empty_bands_at_the_k_points_run_eV": 2.794, "conduction_band_at_the_level_that_one_electron_for_each_dopant_would_reach": {"slope_over_the_undoped_band's": 0.95, "with_only_the_seven_nearest_put_down_to_the_array": 0.94, "with_the_array's_own_slowing": 0.81, "weight_kept_percent": 80, "on_the_dopant_percent": 17.0, "mostly_in_its_shell": "s", "on_the_replaced_atom_when_undoped_percent": 1.8}, "scattering_potential_for_electrons_eV_ang3": 170.0}, "r²SCAN, a meta-GGA": {"k_mesh": "5×5×5, through Γ", "spin": "It was run without spin.", "outcome": "It gives no free carriers.", "undoped_gap_eV": 1.749, "gap_change_eV": -0.191, "conduction_edge": {"shift_eV": -0.163, "weight_kept_percent": 96, "on_the_dopant_percent": 8.1}, "valence_edge": {"shift_eV": 0.028, "weight_kept_percent": 96, "on_the_dopant_percent": 0.1}, "gap_between_the_cell's_filled_and_empty_bands_at_the_k_points_run_eV": 1.556, "conduction_band_at_the_level_that_one_electron_for_each_dopant_would_reach": {"slope_over_the_undoped_band's": 0.93, "with_only_the_seven_nearest_put_down_to_the_array": 0.92, "with_the_array's_own_slowing": 0.77, "weight_kept_percent": 77, "on_the_dopant_percent": 17.0, "mostly_in_its_shell": "s", "on_the_replaced_atom_when_undoped_percent": 1.8}, "scattering_potential_for_electrons_eV_ang3": 170.0}, "TASK, a meta-GGA made for band gaps": {"k_mesh": "5×5×5, through Γ", "spin": "It was run without spin.", "outcome": "It gives no free carriers.", "undoped_gap_eV": 2.672, "gap_change_eV": -0.321, "conduction_edge": {"shift_eV": -0.289, "weight_kept_percent": 92, "on_the_dopant_percent": 14.0, "split_between": [{"shift_eV": -0.289, "weight_percent": 91}, {"shift_eV": 1.687, "weight_percent": 7}]}, "valence_edge": {"shift_eV": 0.031, "weight_kept_percent": 96, "on_the_dopant_percent": 0.1}, "gap_between_the_cell's_filled_and_empty_bands_at_the_k_points_run_eV": 2.349, "conduction_band_at_the_level_that_one_electron_for_each_dopant_would_reach": {"slope_over_the_undoped_band's": 0.86, "with_only_the_seven_nearest_put_down_to_the_array": 0.84, "with_the_array's_own_slowing": 0.53, "weight_kept_percent": 54, "on_the_dopant_percent": 30.0, "mostly_in_its_shell": "s", "on_the_replaced_atom_when_undoped_percent": 2.1}}, "LAK, a meta-GGA made for gaps and bonding": {"k_mesh": "5×5×5, through Γ", "spin": "It was run without spin.", "outcome": "It gives no free carriers.", "undoped_gap_eV": 1.981, "gap_change_eV": -0.206, "conduction_edge": {"shift_eV": -0.179, "weight_kept_percent": 96, "on_the_dopant_percent": 9.4}, "valence_edge": {"shift_eV": 0.027, "weight_kept_percent": 96, "on_the_dopant_percent": 0.1}, "gap_between_the_cell's_filled_and_empty_bands_at_the_k_points_run_eV": 1.774, "conduction_band_at_the_level_that_one_electron_for_each_dopant_would_reach": {"slope_over_the_undoped_band's": 0.93, "with_only_the_seven_nearest_put_down_to_the_array": 0.91, "with_the_array's_own_slowing": 0.73, "weight_kept_percent": 73, "on_the_dopant_percent": 19.0, "mostly_in_its_shell": "s", "on_the_replaced_atom_when_undoped_percent": 1.9}, "scattering_potential_for_electrons_eV_ang3": 190.0}, "agreement": "The methods agree on the number of free carriers. At the undoped lattice the gap narrows in HSE06, r²SCAN, TASK and LAK."}, "run_times": ["PBEsol relaxation of a doped cell in VASP, 6 runs (63 atoms): 234 to 640 s each on 8 vCPUs (AMD EPYC).", "r²SCAN relaxation of a doped cell in VASP, 2 runs (63 atoms): 2,958 to 3,696 s each on 32 vCPUs (AMD EPYC, Intel Xeon).", "r²SCAN stress of the doped cell in VASP (63 atoms): 2,945 s on 32 vCPUs (AMD EPYC).", "r²SCAN stress of the undoped cell in VASP (63 atoms): 3,792 s on 32 vCPUs (AMD EPYC).", "r²SCAN bands of the doped cell in VASP (63 atoms): 2,602 s on 32 vCPUs (AMD EPYC).", "r²SCAN bands of the undoped cell in VASP (63 atoms): 2,263 s on 32 vCPUs (AMD EPYC).", "TASK bands of the doped cell in VASP (63 atoms): 2,405 s on 32 vCPUs (AMD EPYC).", "TASK bands of the undoped cell in VASP (63 atoms): 4,301 s on 32 vCPUs (AMD EPYC).", "LAK bands of the doped cell in VASP (63 atoms): 1,936 s on 32 vCPUs (AMD EPYC).", "LAK bands of the undoped cell in VASP (63 atoms): 1,437 s on 32 vCPUs (Intel Xeon).", "HSE06 bands of the doped cell in VASP (63 atoms): 6,631 s on 32 vCPUs (Intel Xeon).", "HSE06 bands of the undoped cell in VASP (63 atoms): 5,249 s on 32 vCPUs (AMD EPYC)."]}